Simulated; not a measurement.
{"formula": "Ta2AuAl", "space_group": "Pmmm", "property": "orbital make-up of the electronic states", "method": {"name": "r²SCAN, with Löwdin's projections of the states", "program": "our DFT code", "known_error": "In our tests on 61 crystals, our DFT code and VASP agreed within 0.05 eV on a centre and 1 point on a share nine times in ten, but another choice of orbitals often changes a share by 10 to 60% of itself, and typically moves a centre by 0.1 eV, or by 0.3 for an early metal's d and 0.7 for a metal's p."}, "notes": ["Our DFT code projects the states on free atoms' orbitals, made orthogonal by Löwdin's method, and our own script averages over energy, so counts and shares are approximate.", "A shell's centre is the mean energy of the middle 80% of its filled states, over all its element's atoms, and its marks are the means around their 10% and 90% points. Its count includes its share of the bonds, so a formally empty shell has one too.", "Energies are from the Fermi level, and states are counted down to −12 eV, or −17 for Ta 5d and Al 3p. A shell may have gaps between its marks, so its centre is a mean and needn't be a level. Weight in a distant band can pull a mark far out, and the centre too.", "Densities of states are of both spins, and are converged to about 5%, except beside narrow peaks and in dips. Those at the Fermi level are averaged over about 0.1 eV, so beside a steep edge they take in its tail.", "The rest of the states lies in shells that aren't named, such as most elements' outer s, or in no orbital, as between the atoms. Most metals' empty p shells aren't projected on, so their neighbours' counts and shares take in part of that weight.", "These states are calculated without spin–orbit coupling, which would split Au 5d and Ta 5d."], "structure": {"cell": {"a": 2.89, "b": 4.199, "c": 5.565}, "sites": [["Ta", "2q", 0, 0, 0.2575], ["Au", "1f", 0.5, 0.5, 0], ["Al", "1h", 0.5, 0.5, 0.5]], "relaxed_in": "r²SCAN", "starting_structure": "a calculated one from the Alexandria database"}, "values": {"filled_shells": {"Ta 5d": {"electrons_per_atom": 4.1, "centre_eV": -2.29, "lower_mark_eV": -5.9, "upper_mark_eV": -0.5}, "Au 5d": {"electrons_per_atom": 9.4, "centre_eV": -5.56, "lower_mark_eV": -6.7, "upper_mark_eV": -3.4}, "Al 3p": {"electrons_per_atom": 2.4, "centre_eV": -3.58, "lower_mark_eV": -7.2, "upper_mark_eV": -0.9}}, "states_at_the_fermi_level_per_eV_per_atom": 0.47, "mean_states_per_eV_per_atom_in_ranges_from_the_fermi_level": {"−1.5 to 0 eV": 0.77, "−0.3 to 0 eV": 0.51, "0 to 0.3 eV": 0.45, "0 to 1.5 eV": 0.41}, "shares_at_the_fermi_level_percent": {"Ta 5d": 74, "Al 3p": 9, "Au 5d": 6, "the rest": 11}, "states_at_the_fermi_level_per_eV_per_atom_of_its_element": {"Ta 5d": 0.69, "Au 5d": 0.11, "Al 3p": 0.18}}, "ground_state": {"method": "r²SCAN", "program": "our DFT code", "energy_above_hull_meV_per_atom": 85, "magnetic_order": "none"}, "notes_on_the_results": {"notes": ["Within 1.5 eV of the Fermi level the density of states, per eV and atom and averaged over about 0.1 eV, is highest (0.94) at −1.35 eV. It stays above half of that from −2.98 to −0.08 eV, which reaches beyond those 1.5 eV. Within 1.5 eV of the Fermi level it is lowest (0.30) at +0.90 eV."]}, "run_times": {"this_property": ["Our DFT code, r²SCAN single point with density of states (4 atoms, 756 k-points, 4,416-point k-mesh for the density of states): 58 s on 4 vCPUs (Intel Xeon)."]}}